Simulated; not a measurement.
{"formula": "UB12H12", "space_group": "P31c", "property": "band gap", "method": {"name": "HSE06, without phonons or spin–orbit coupling", "program": "dft", "known_error": "We have no test on such magnets, and in our tests on four magnetic dioxides of actinides HSE06 missed the measured gap by 0.3 eV on average."}, "notes": ["HSE06's band edges were sought on its k-mesh, at points where the ground state's bands lie at or near their edges, and where its own levels pointed to a narrower gap. So a place that symmetry doesn't fix is usually taken from those bands, and is only rough.", "HSE06 with spin–orbit coupling isn't set up here for magnets.", "Spin–orbit coupling, which is left out, splits a partly filled f shell, and may change this gap markedly.", "Coordinates of k are in the reciprocal axes of the conventional cell.", "The remaining notes are on the crystal's structure and ground state.", "A partly filled 5f shell has several states in r²SCAN, and a calculation can end in one that is up to 0.1 eV per atom above the lowest, with another gap and another ranking of the magnetic orders.", "The ground state's moments on uranium are the spins alone, without the orbital moments that spin–orbit coupling brings. The real moments on uranium, and their order, may be quite different, or they may vanish.", "r²SCAN puts the filled 5f levels of uranium too high and the empty ones too low, so the real gap may be much wider than r²SCAN's.", "r²SCAN can choose the wrong magnetic order, or give one to a crystal that really has none."], "values": {"band_gap_eV": 1.5, "gap_type": "indirect", "valence_top_at": "near k = (0.67, −0.33, 0.25)", "conduction_bottom_at": "near k = (0.16, 0.06, 0.4)", "least_direct_gap_eV": 1.57, "least_direct_gap_at": "L", "band_gap_with_spin_orbit_eV": null}, "structure": {"cell": {"a": 6.894, "c": 11.209}, "sites": [["U", "2b", "1/3", "2/3", -0.0037], ["B", "6c", 0.0668, 0.468, 0.3406], ["B", "6c", 0.1322, 0.7329, 0.3976], ["B", "6c", 0.1686, 0.5421, 0.4874], ["B", "6c", 0.211, 0.7096, 0.2495], ["H", "6c", 0.0097, 0.7881, 0.9217], ["H", "6c", 0.0538, 0.4517, 0.5732], ["H", "6c", 0.1238, 0.7415, 0.1642], ["H", "6c", 0.1229, 0.4518, 0.8155]], "relaxed_in": "r²SCAN", "starting_structure": "a guess, made by putting other elements into another crystal's structure, and relaxing or resizing it with learned potentials"}, "ground_state": {"method": "r²SCAN", "program": "dft", "energy_above_hull_meV_per_atom": 0, "band_gap_eV": 0.79, "band_gap_with_spin_orbit_eV": 0.52, "magnetic_order": "antiferromagnetic"}, "run_times": {"this_property": ["HSE06 single point with band energies, 2 runs (50 atoms, 18 k-points, bands at 5 k-points, spin-polarised): 5.0 min each on 16 vCPUs (AMD EPYC).", "PBEsol+U single point, 2 runs (50 atoms, 12 k-points, spin-polarised): 26 to 45 s each on 4 vCPUs (Intel Xeon).", "PBEsol+U search for the lowest filling of the orbitals (50 atoms, 12 k-points, spin-polarised, light settings): 31 s on 4 vCPUs (Intel Xeon).", "Together these used 2.8 vCPU-hours."]}}